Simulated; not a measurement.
{"formula": "Nb3Ge", "space_group": "Pm-3n", "property": "formation and cohesive energy", "units": {"formation energy": "eV per atom", "cohesive energy": "eV per atom"}, "notes": ["These energies are for 0 K, without zero-point motion, and without spin–orbit coupling unless their method names it.", "The starting structure is a calculated one from the Materials Project, with 8 atoms in the primitive cell.", "Each ground state has the lowest of a few collinear magnetic orders, which needn't be the real crystal's.", "A method without structure_from relaxed the crystal itself. Its time sums all of its runs on this crystal, with any search of magnetic orders. A method with structure_from starts from that ground state, whose runs its time leaves out, and so does one with relaxed_again_from, which then relaxes the crystal by its own method. Runs on elements and free atoms, which many crystals share, are mostly left out too. Machines differ, so like runs' times can differ severalfold. K-points are counted before symmetry."], "calculated": {"the local density approximation": [{"method": "LDA", "program": "our DFT code", "notes": ["Its PAW files were made for PBE, and in tests two programs' LDA formation energies typically differed by 0.01 eV per atom, and by 0.02 in oxides."], "values": {"formation energy": -0.329}, "magnetic_order": "none", "vCPU_hours": 0.18, "longest_run": "Our DFT code, LDA single point (16 atoms, 128 k-points, spin-polarised, light settings): 29 s on 4 vCPUs (Intel Xeon)"}], "GGAs": [{"method": "AM05", "program": "VASP 6.6.1", "values": {"formation energy": -0.345}, "magnetic_order": "none"}, {"method": "BLYP", "program": "our DFT code", "values": {"formation energy": -0.157}, "magnetic_order": "none", "vCPU_hours": 0.19, "longest_run": "Our DFT code, BLYP single point (16 atoms, 128 k-points, spin-polarised, light settings): 25 s on 4 vCPUs (Intel Xeon)"}, {"method": "PBE", "program": "our DFT code", "values": {"formation energy": -0.288}, "magnetic_order": "none", "vCPU_hours": 0.19, "longest_run": "Our DFT code, PBE single point (16 atoms, 128 k-points, spin-polarised, light settings): 30 s on 4 vCPUs (Intel Xeon)"}, {"method": "PBEsol", "program": "our DFT code", "values": {"formation energy": -0.333}, "magnetic_order": "none", "vCPU_hours": 0.17, "longest_run": "Our DFT code, PBEsol single point (16 atoms, 128 k-points, spin-polarised, light settings): 24 s on 4 vCPUs (Intel Xeon)"}, {"method": "revPBE", "program": "our DFT code", "values": {"formation energy": -0.279}, "magnetic_order": "none", "vCPU_hours": 0.2, "longest_run": "Our DFT code, revPBE single point (16 atoms, 128 k-points, spin-polarised, light settings): 24 s on 4 vCPUs (Intel Xeon)"}, {"method": "RPBE", "program": "our DFT code", "values": {"formation energy": -0.275}, "magnetic_order": "none", "vCPU_hours": 0.19, "longest_run": "Our DFT code, RPBE single point (16 atoms, 128 k-points, spin-polarised, light settings): 25 s on 4 vCPUs (Intel Xeon)"}], "GGAs with dispersion forces": [{"method": "BEEF-vdW", "program": "VASP 6.6.1", "values": {"formation energy": -0.268}, "magnetic_order": "none"}, {"method": "optB86b-vdW", "program": "VASP 6.6.1", "values": {"formation energy": -0.297}, "magnetic_order": "none"}, {"method": "optB88-vdW", "program": "VASP 6.6.1", "values": {"formation energy": -0.251}, "magnetic_order": "none"}, {"method": "PBE+D3", "program": "our DFT code", "values": {"formation energy": -0.333}, "magnetic_order": "none", "vCPU_hours": 0.19, "longest_run": "Our DFT code, PBE+D3 single point (16 atoms, 128 k-points, spin-polarised, light settings): 25 s on 4 vCPUs (Intel Xeon)"}, {"method": "rev-vdW-DF2", "program": "VASP 6.6.1", "values": {"formation energy": -0.285}, "magnetic_order": "none"}, {"method": "revPBE+D3", "program": "our DFT code", "values": {"formation energy": -0.367}, "magnetic_order": "none", "vCPU_hours": 0.21, "longest_run": "Our DFT code, revPBE+D3 single point (16 atoms, 128 k-points, spin-polarised, light settings): 29 s on 4 vCPUs (Intel Xeon)"}, {"method": "rVV10", "program": "VASP 6.6.1", "values": {"formation energy": -0.227}, "magnetic_order": "none"}, {"method": "vdW-DF-cx", "program": "VASP 6.6.1", "values": {"formation energy": -0.321}, "magnetic_order": "none"}, {"method": "vdW-DF2", "program": "VASP 6.6.1", "values": {"formation energy": -0.107}, "magnetic_order": "none"}, {"method": "vdW-DF3-opt2", "program": "VASP 6.6.1", "values": {"formation energy": -0.287}, "magnetic_order": "none"}], "meta-GGAs": [{"method": "LAK", "program": "VASP 6.6.1", "values": {"formation energy": -0.344}, "magnetic_order": "ferromagnetic, too faint to trust"}, {"method": "MS2", "program": "VASP 6.6.1", "values": {"formation energy": -0.352}, "magnetic_order": "none"}, {"method": "OFR2", "program": "VASP 6.6.1", "notes": ["In our tests this functional took one or more elements, which it isn't run on, to energies that seem too low by over 0.1 eV per atom. A compound could do the same."], "values": {"formation energy": -0.306}, "magnetic_order": "none"}, {"method": "revTPSS", "program": "VASP 6.6.1", "notes": ["In our tests this functional took one or more elements, which it isn't run on, to energies that seem too low by over 0.1 eV per atom. A compound could do the same."], "values": {"formation energy": -0.373}, "magnetic_order": "none"}, {"method": "r²SCAN", "program": "our DFT code", "values": {"formation energy": -0.334, "cohesive energy": 6.13}, "magnetic_order": "ferromagnetic, undecided", "vCPU_hours": 0.37, "longest_run": "Our DFT code, r²SCAN single point (16 atoms, 128 k-points, spin-polarised, light settings): 34 s on 4 vCPUs (Intel Xeon)"}, {"method": "r²SCAN", "program": "VASP 6.6.1", "values": {"formation energy": -0.337, "cohesive energy": 6.11}, "magnetic_order": "ferromagnetic, undecided"}, {"method": "r²SCAN+D3", "program": "our DFT code", "values": {"formation energy": -0.354}, "magnetic_order": "ferromagnetic, undecided", "vCPU_hours": 0.33, "longest_run": "Our DFT code, r²SCAN+D3 single point (16 atoms, 128 k-points, spin-polarised, light settings): 30 s on 4 vCPUs (Intel Xeon)"}, {"method": "r²SCAN+D4", "program": "our DFT code", "values": {"formation energy": -0.344}, "magnetic_order": "ferromagnetic, undecided", "vCPU_hours": 0.3, "longest_run": "Our DFT code, r²SCAN+D4 single point (16 atoms, 128 k-points, spin-polarised, light settings): 36 s on 4 vCPUs (Intel Xeon)"}, {"method": "r²SCAN+rVV10", "program": "our DFT code", "values": {"formation energy": -0.351, "cohesive energy": 6.44}, "magnetic_order": "ferromagnetic, undecided", "vCPU_hours": 0.43, "longest_run": "Our DFT code, r²SCAN+rVV10 single point (8 atoms, 686 k-points, spin-polarised): 24 s on 4 vCPUs (Intel Xeon)"}, {"method": "SCAN", "program": "VASP 6.6.1", "values": {"formation energy": -0.363}, "magnetic_order": "none"}], "hybrid functionals": [{"method": "B3LYP", "program": "our DFT code", "values": {"formation energy": -0.264}, "magnetic_order": "none", "vCPU_hours": 1.3, "longest_run": "Our DFT code, B3LYP single point (8 atoms, 5×5×5 k-mesh): 77 s on 16 vCPUs (Intel Xeon)"}, {"method": "HSE06", "program": "our DFT code", "values": {"formation energy": -0.389}, "magnetic_order": "ferromagnetic, too faint to trust", "vCPU_hours": 1.8, "longest_run": "Our DFT code, HSE06 relaxation (8 atoms, 5×5×5 k-mesh, spin-polarised, 4 steps): 2.6 min on 16 vCPUs (AMD EPYC)"}, {"method": "HSE06+D3", "program": "our DFT code", "values": {"formation energy": -0.447}, "magnetic_order": "ferromagnetic, too faint to trust", "vCPU_hours": 2.3, "longest_run": "Our DFT code, HSE06+D3 relaxation (8 atoms, 5×5×5 k-mesh, spin-polarised, 5 steps): 4.2 min on 16 vCPUs (Intel Xeon)"}, {"method": "HSEsol", "program": "our DFT code", "values": {"formation energy": -0.411}, "magnetic_order": "ferromagnetic, too faint to trust", "vCPU_hours": 1.8, "longest_run": "Our DFT code, HSEsol relaxation (8 atoms, 5×5×5 k-mesh, spin-polarised, 5 steps): 3.0 min on 16 vCPUs (AMD EPYC)"}, {"method": "PBE0", "program": "our DFT code", "values": {"formation energy": -0.398}, "magnetic_order": "none", "vCPU_hours": 1.4, "longest_run": "Our DFT code, PBE0 relaxation (8 atoms, 5×5×5 k-mesh, 5 steps): 96 s on 16 vCPUs (Intel Xeon)"}, {"method": "r²SCAN0", "program": "our DFT code", "values": {"formation energy": -0.435}, "magnetic_order": "ferromagnetic, too faint to trust", "vCPU_hours": 3.1, "longest_run": "Our DFT code, r²SCAN0 relaxation (8 atoms, 5×5×5 k-mesh, spin-polarised, 5 steps): 4.4 min on 16 vCPUs (AMD EPYC)"}, {"method": "r²SCANh", "program": "our DFT code", "values": {"formation energy": -0.375}, "magnetic_order": "ferromagnetic, too faint to trust", "vCPU_hours": 1.3, "longest_run": "Our DFT code, r²SCANh relaxation (8 atoms, 5×5×5 k-mesh, spin-polarised, 4 steps): 89 s on 16 vCPUs (AMD EPYC)"}]}}